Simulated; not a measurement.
{"formula": "Ni4RhPt", "space_group": "P4/mmm", "property": "plasma frequency and Fermi velocity", "method": {"name": "r²SCAN", "program": "The DFT code and BoltzTraP2 26.3.1", "known_error": "In our tests on 28 metals, its plasma frequencies missed the measured ones by 13% in the median and were mostly too high, most of all in the magnets Fe and FeSn, at 1.7 and 2.6 times the measured."}, "notes": ["BoltzTraP2 interpolated the bands from 637 irreducible k-points. The sums over the Fermi surface are at 300 K, without spin–orbit coupling. The plasma frequency is Drude's, unscreened. All electrons are taken to have one mean free path λ, which isn't calculated. Correlations that make electrons heavier are left out.", "These are the figures of the magnetic order that is given, and can change much with that order.", "The remaining notes are on the crystal's structure and ground state.", "The magnetic orders were compared without spin–orbit coupling, which is strong on Rh, and can change which is lowest.", "r²SCAN can give a metal moments that are too large, or that the real one lacks, and can choose the wrong order."], "structure": {"cell": {"a": 2.622, "c": 10.556}, "sites": [["Ni", "2g", 0, 0, 0.3245], ["Ni", "2h", 0.5, 0.5, 0.17], ["Rh", "1a", 0, 0, 0], ["Pt", "1d", 0.5, 0.5, 0.5]], "relaxed_in": "r²SCAN", "starting_structure": "a calculated one from the Alexandria database"}, "values": {"plasma_frequency_eV": 6.68, "rms_fermi_velocity_1e5_m_per_s": 4.2, "resistivity_times_mean_free_path_1e-16_ohm_m2": 5.75, "lowest_plasma_frequency_eV": 5.87, "highest_plasma_frequency_eV": 7.05, "resistivity_times_mean_free_path_along_best_axis_1e-16_ohm_m2": 5.0, "resistivity_times_mean_free_path_along_worst_axis_1e-16_ohm_m2": 8.21, "spin_polarisation_of_current_percent": 23}, "ground_state": {"method": "r²SCAN", "program": "dft", "energy_above_hull_meV_per_atom": 54, "magnetic_order": "ferromagnetic"}, "notes_on_the_results": {"notes": ["The plasma frequency is 7.05 eV in the ab plane and 5.87 along c, with a root mean square of 6.68.", "The resistivity times λ is 5.00 × 10⁻¹⁶ Ω m² in the ab plane and 8.21 along c, with a harmonic mean of 5.75.", "The mean plasma frequency is 5.23 eV for the majority spin and 4.15 eV for the minority spin, which add in squares. In these sums the two spins have 0.18 and 0.99 states per eV and atom, with root-mean-square velocities of 8.50 and 2.84 × 10⁵ m/s. With one relaxation time, the current's spin polarisation is 23%, in favour of the majority spin."]}, "run_times": {"this_property": ["r²SCAN single point with band energies (6 atoms, 1,352 k-points, bands at 110 k-points, spin-polarised): 38 s on 4 vCPUs (Intel Xeon).", "r²SCAN single point with band energies, 5 runs (6 atoms, 1,352 k-points, spin-polarised): from 14 s (bands at 266 k-points) to 32 s (bands at 320 k-points) on 16 vCPUs (Intel Xeon), summing to 1.8 min.", "BoltzTraP2, band interpolation and Boltzmann transport, 3 runs (6 atoms): from 25 s (25 bands, 637 irreducible k-points) to 37 s (25 bands, 266 irreducible k-points) on 4 vCPUs (AMD EPYC), summing to 89 s.", "Together these used 37 vCPU-minutes."]}}